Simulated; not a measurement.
{"film": "amorphous InGaZnO₄", "defect": "an oxygen vacancy", "method": "Plane-wave PAW DFT in VASP 6.6.1, with the potentials In_d, Ga_d_GW, Zn, O and H, at 450 eV, in a periodic amorphous cell of about 72 metal atoms, made self-consistent at the one k-point (¼, ¼, ¼). Each run begins with a rough one in PBEsol, which in a charged cell gives a BRMIX warning, as it starts from neutral atoms. Every run is a single point at a structure that r²SCAN relaxed in our DFT code, in a cell that a learned potential had quenched. A defect's structure is a minimum from a search about one site. It needn't be the lowest there, nor its charge the stable one. The cell has one defect for about 100 O, and a uniform background cancels any charge. Its O are matched to the perfect film's by the least movement, which also names any vacant site, and a distance from the defect is from the nearest of that site and its H. The O K edge is the absorption of X-rays by one O's 1s electron, in the dipole approximation, as the mean of three polarisations. The cell is made self-consistent, without spin, with a whole 1s electron or half of one taken from that O and from the cell, in the meta-GGA r²SCAN or LAK. With that density held, the empty levels are found at four special k-points. A line's energy is its level, plus the cost in total energy of the whole hole in the same functional, plus one constant for each method, which puts crystalline ZnO's highest peak at 537.6 eV, the median of seven published spectra, which span 1.1 eV. Lines are Gaussians, 1 eV wide at half height, and there are no vibrations or excitations of a second electron. Everything is for 528 to 548 eV. The edge is where the cross-section first reaches 0.25 Mb, the mean energy is weighted by it, and a peak is a maximum that stands out by 3% of the highest. An initial-state shift is the depth of r²SCAN's 1s level with no hole, less the mean in the perfect cell. For that, the levels of the half of the atoms that lie furthest from the defect are aligned with the perfect cell's. The O is the hydroxyl's, or at a vacancy the one within 4 Å whose level the vacancy changes most, up or down. It's compared with the O at the same site of the perfect film. A film's spectrum would be the mean over all its O. In, Ga and Zn count as bonded to O within 2.65, 2.35 and 2.5 Å, and to H within 2.45, 2.2 and 2.25, and H to O within 1.3.", "film's_making": "The film is modelled by 8 cubic, periodic and stoichiometric cells of 168 atoms, with no surface and no hydrogen of their own. A learned potential cooled each from a melt, at 10 K/ps from 1,900 to 700 K, at no pressure. r²SCAN relaxed the cells to zero pressure, though a cube keeps a shear stress of about 1 GPa, and aged them: it put a vacancy (neutral, and +2) or a proton at each O, or a hydride beside each metal atom, relaxed, undid that and relaxed again, and kept any form that was over 0.04 eV lower with no O–O or metal–metal bond. A wider search can still find lower ones. A sputtered or ALD film isn't made so, and its structure may differ.", "known_errors": "At three sites in r²SCAN with a whole hole, a 3×3×3 mesh in place of the four k-points changed the cross-section by 1% on average, and moved the edge and peaks by at most 0.1 eV, though a faint peak can come or go. No larger cell was tried, and no second code has repeated a spectrum.", "lab_check": "Six measured peaks of crystalline β-Ga₂O₃, In₂O₃ and Mg(OH)₂ were compared with our nearest ones. On the scale that we had fixed beforehand, from the highest peaks of ZnO and MgO, r²SCAN's with a whole hole were 1.0 eV off on average, or 30% of the peaks' spacing, which misses our bar of 15%. That matched different peaks of MgO, so after seeing the spectra we set the scale here on ZnO alone. On it the miss is 0.5 eV (15%) with a whole hole in either functional, which is no fresh test. Half a hole does as well on the oxides, but gives no separate first peak in the hydroxide. The heights weren't checked, and we found no measured spectrum of a film like these or of a defect.", "series": "O K edges: oxygen vacancies in amorphous InGaZnO₄", "cell": {"name": "cell 7, site 140", "atoms_with_no_defect": "In24 Ga24 Zn24 O96", "side_Å": 12.85, "film's_density_g/cm³": 5.84}, "charge": "0", "metals_about_the_vacant_site_in_the_perfect_film": "In2Ga", "atoms_within_4_Å_of_the_defect_or_described_below,_by_their_numbers_in_this_cell,_xyz_in_Å": "the vacant site: 0.00 0.00 0.00; In 13: -0.23 1.14 -0.80; Ga 27: 1.58 -0.45 0.49; In 19: -1.31 -1.26 1.25; O 143: 0.92 -1.89 1.58; O 72: -1.08 0.34 -2.59; O 122: -1.95 2.06 0.15; O 150: -1.78 -2.25 -0.54; O 166: 2.83 -0.99 -0.77; O 102: 2.66 0.62 1.54; O 153: 1.25 2.81 0.64; O 76: 1.03 2.32 -1.97; O 139: -1.05 -0.43 3.11; Ga 33: -3.50 1.05 0.14; O 158: 0.62 -2.19 -2.87; O 165: -3.40 -0.41 1.37; Ga 32: 0.03 -0.63 -3.67; O 146: -3.64 0.03 -1.41; Ga 45: 3.12 2.30 0.64", "O": "atom 150", "is": "the most changed O within 4 Å", "neighbours_(and_how_many_O_each_metal_has)": "Ga at 1.87 Å (4 O), Ga at 1.92 Å (5 O), In at 2.09 Å (5 O)", "from_the_defect_Å": 2.91, "in_the_perfect_film": "Ga at 1.84 Å (4 O), Ga at 1.89 Å (5 O), In at 2.14 Å (6 O)", "moved_from_there_Å": 0.08, "initial-state_shift_in_r²SCAN_eV": 0.15, "of_which_the_change_from_the_perfect_film_eV": 0.41, "absorption_in_the_perfect_film": {"cross-section_in_Mb_at_every_0.5_eV_from_528_eV": {"r²SCAN, whole hole": "0.00 0.00 0.00 0.00 0.00 0.00 0.02 0.04 0.10 0.20 0.38 0.67 0.95 1.03 1.10 1.19 1.05 0.81 0.76 0.77 0.79 0.79 0.73 0.63 0.52 0.46 0.49 0.54 0.52 0.42 0.35 0.34 0.34 0.34 0.33 0.31 0.31 0.31 0.29 0.28 0.30", "r²SCAN, half a hole": "0.00 0.00 0.00 0.00 0.01 0.02 0.04 0.07 0.12 0.20 0.34 0.55 0.74 0.85 0.99 1.14 1.07 0.98 0.96 1.02 1.12 1.03 0.91 0.79 0.67 0.64 0.70 0.74 0.63 0.51 0.45 0.43 0.44 0.42 0.39 0.40 0.38 0.34 0.31 0.32 0.35", "LAK, whole hole": "0.00 0.00 0.00 0.00 0.00 0.01 0.02 0.05 0.10 0.20 0.38 0.66 0.92 1.00 1.10 1.19 1.03 0.78 0.73 0.74 0.76 0.76 0.69 0.60 0.50 0.44 0.46 0.51 0.49 0.40 0.34 0.34 0.35 0.34 0.32 0.30 0.30 0.30 0.29 0.28 0.30"}, "peaks_in_eV_(and_Mb)": {"r²SCAN, whole hole": "535.5 (1.19), 538.2 (0.80), 541.6 (0.55)", "r²SCAN, half a hole": "535.5 (1.14), 538.0 (1.12), 541.4 (0.74)", "LAK, whole hole": "535.5 (1.19), 538.2 (0.76), 541.7 (0.51)"}, "edge_eV": {"r²SCAN, whole hole": 532.68, "r²SCAN, half a hole": 532.71, "LAK, whole hole": 532.66}, "mean_energy_eV": {"r²SCAN, whole hole": 538.59, "r²SCAN, half a hole": 538.99, "LAK, whole hole": 538.58}}, "absorption_with_the_defect": {"cross-section_in_Mb_at_every_0.5_eV_from_528_eV": {"r²SCAN, whole hole": "0.00 0.00 0.00 0.00 0.00 0.01 0.07 0.23 0.32 0.32 0.37 0.49 0.69 0.91 1.09 1.20 1.12 0.87 0.76 0.73 0.74 0.72 0.66 0.60 0.52 0.49 0.50 0.54 0.55 0.47 0.39 0.33 0.33 0.33 0.32 0.29 0.28 0.28 0.29 0.28 0.27", "r²SCAN, half a hole": "0.00 0.00 0.00 0.00 0.01 0.04 0.15 0.33 0.38 0.32 0.32 0.40 0.56 0.79 1.01 1.15 1.10 1.03 1.01 1.01 1.03 0.93 0.83 0.74 0.66 0.65 0.69 0.74 0.69 0.56 0.46 0.42 0.43 0.41 0.38 0.35 0.34 0.34 0.32 0.31 0.32", "LAK, whole hole": "0.00 0.00 0.00 0.00 0.00 0.01 0.08 0.23 0.31 0.32 0.37 0.48 0.67 0.90 1.08 1.19 1.10 0.84 0.72 0.70 0.70 0.68 0.63 0.57 0.51 0.47 0.48 0.52 0.53 0.45 0.37 0.33 0.33 0.34 0.32 0.29 0.27 0.28 0.29 0.27 0.27"}, "peaks_in_eV_(and_Mb)": {"r²SCAN, whole hole": "535.6 (1.20), 541.8 (0.56)", "r²SCAN, half a hole": "531.8 (0.39), 535.6 (1.15), 537.8 (1.04), 541.5 (0.74)", "LAK, whole hole": "535.6 (1.19), 541.8 (0.54)"}, "edge_eV": {"r²SCAN, whole hole": 531.57, "r²SCAN, half a hole": 531.27, "LAK, whole hole": 531.58}, "mean_energy_eV": {"r²SCAN, whole hole": 538.49, "r²SCAN, half a hole": 538.78, "LAK, whole hole": 538.48}}, "change_from_the_perfect_film_eV": {"edge": {"r²SCAN, whole hole": -1.11, "r²SCAN, half a hole": -1.43, "LAK, whole hole": -1.08}, "mean energy": {"r²SCAN, whole hole": -0.11, "r²SCAN, half a hole": -0.21, "LAK, whole hole": -0.1}}, "run_times": ["r²SCAN ground state, with core levels and field gradients, in VASP, 2 runs (167 to 168 atoms): 541 to 626 s each on 16 vCPUs (AMD EPYC).", "r²SCAN single point with a core hole, and its absorption at that density, in VASP, 2 runs (167 to 168 atoms): 1,764 to 1,898 s each on 16 vCPUs (Intel Xeon).", "r²SCAN single point with half a core hole, and its absorption at that density, in VASP, 2 runs (167 to 168 atoms): 2,213 to 2,641 s each on 16 vCPUs (AMD EPYC).", "LAK single point with a core hole, and its absorption at that density, in VASP, 2 runs (167 to 168 atoms): 2,124 to 2,671 s each on 16 vCPUs (AMD EPYC).", "LAK ground state, with core levels and field gradients, in VASP, 2 runs (167 to 168 atoms): 879 to 1,091 s each on 16 vCPUs (AMD EPYC)."]}